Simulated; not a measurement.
{"formula": "BaTi2O5", "space_group": "C2/m", "property": "large polarons", "method": {"name": "r²SCAN, by Fröhlich's model and Feynman's solution of it, from the band masses, the Born charges and the vibrations at Γ", "program": "dft", "known_error": "In our tests on six simple semiconductors and halides, the electrons' coupling lay within 20% of the value that follows from measurements in five (listed by Devreese, arXiv:cond-mat/0004497) and was half of it in CuCl (whose measured phonon we took from memory), and holes, edges of d or f bands and compounds of Pb, Bi or Po weren't tested."}, "notes": ["Masses are in electron masses, at the polar phonons' energy from each band edge, and α is the Fröhlich coupling. The model leaves out short-range forces, which can trap a carrier whatever its α.", "Here k is in the reciprocal vectors of the cell that is given.", "The remaining notes are on the crystal's structure and ground state.", "A measured crystal that otherwise matches it is reported with a distortion to a lower symmetry, which the calculated one lacks.", "A real form can lie above another if it is made at high pressure or temperature. DFT can also misrank two forms, as r²SCAN puts rutile above anatase, and hcp Co above bcc.", "The gap in r²SCAN is typically 20 to 30% too narrow, by our tests."], "caution": "Some of these results are doubtful; see the notes after them.", "structure": {"cell": {"a": 16.939, "b": 3.885, "c": 9.524, "beta": 103.04}, "sites": [["Ba", "2a", 0, 0, 0], ["Ba", "4i", 0.1312, 0, 0.4843], ["Ti", "4i", 0.2945, 0, 0.1268], ["Ti", "4i", 0.333, 0, 0.8031], ["Ti", "4i", 0.4617, 0, 0.2907], ["O", "2d", 0, 0.5, 0.5], ["O", "4i", 0.0344, 0, 0.7085], ["O", "4i", 0.1756, 0, 0.1619], ["O", "4i", 0.2353, 0, 0.8995], ["O", "4i", 0.2887, 0, 0.622], ["O", "4i", 0.3479, 0, 0.3133], ["O", "4i", 0.3923, 0, 0.0747], ["O", "4i", 0.4417, 0, 0.7882]], "relaxed_in": "r²SCAN", "starting_structure": "a calculated one from the Materials Project"}, "values": {"electron_frohlich_coupling": null, "electron_polaron_binding_meV": null, "electron_polaron_mass_m_e": null, "hole_frohlich_coupling": null, "hole_polaron_binding_meV": null, "hole_polaron_mass_m_e": null, "mean_longitudinal_polar_phonon_meV": null}, "ground_state": {"method": "r²SCAN", "program": "dft", "energy_above_hull_meV_per_atom": 8, "magnetic_order": "none"}, "notes_on_the_results": {"notes": ["A vibration at Γ is imaginary, at 239i cm⁻¹, so the crystal would distort. That vibration's kinetic energy is 63% Ti and 37% O.", "ε∞ is 5.08. What follows is for the undistorted crystal, and leaves out any vibration that stays imaginary with the long wave's own field. By the others, 1/ε∞ − 1/ε₀, as a mean over directions, is 0.197. The longitudinal polar modes that screen most lie between 24 and 106 meV. One mean stands for them only roughly. Of all this, only ε∞ counts as a value.", "Electrons, at the zone-boundary point k = (1, 0, −0.5): the conductivity mass is 0.92, and α uses ⟨√m⟩² = 1.0. Summed over the polar modes, α is 3.07, and with a mean phonon of 62 meV the length √(ħ/2mω) is 7.8 Å. The polaron is bound by 199 meV, and its mass is 2.0. With the band's anisotropy, the coupling is taken to add to the polaron's mass as α = 3.48 would in a round band. By direction and band, the masses run from about 0.53 to 2.1 or more, so one mass stands for them only roughly. None of these numbers for the electrons counts as a value, since the crystal would distort.", "Holes, at the zone-boundary point k = (0.5, 0.5, −0.5): the conductivity mass is 3.4, and α uses ⟨√m⟩² = 6.0. Summed over the polar modes, α is 7.25, and with a mean phonon of 63 meV the length √(ħ/2mω) is 3.2 Å. The polaron is bound by 537 meV, and its mass is 360. With the band's anisotropy, the coupling is taken to add to the polaron's mass as α = 9.87 would in a round band. By direction and band, the masses run from about 1.8 to 140 or more, so one mass stands for them only roughly. The polaron's binding and mass are unsure, since so strongly coupled a carrier may well trap itself and hop, which a large polaron's model doesn't describe. None of these numbers for the holes counts as a value, since the crystal would distort.", "The remaining notes are on the crystal's structure and ground state.", "Another structure of this formula, one from the Materials Project in space group Pnma, lies 6 meV per atom below the crystal."]}, "run_times": {"this_property": ["r²SCAN DFPT Γ-point phonons, permittivity and Born charges with their ground state (24 atoms, 60 k-points, 80-point k-mesh for the field's response in a reduced basis): 40 min on 16 vCPUs (Intel Xeon).", "r²SCAN single point with band energies, 2 runs (24 atoms, 36 k-points): 10 s (bands at 105 k-points) and 23 s (bands at 189 k-points) on 16 vCPUs (AMD EPYC).", "Together these used 11 vCPU-hours."]}}